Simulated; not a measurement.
{"formula": "Nb4SiC2As", "space_group": "P-6m2", "property": "Bader charges", "method": {"name": "r²SCAN, with Bader's analysis of the density", "program": "our DFT code", "known_error": "In our tests on over 100 crystals, our DFT code's and VASP's mean charges of an element differed by 0.01 e in the median, and by about 0.3 e at most, in perchlorates, where our DFT code's match a calculation with all the electrons."}, "notes": ["Sites are numbered by element in the order of the structure's list, and are given only where an element's atoms differ by 0.05 e or more.", "A Bader charge is not an oxidation state: in a salt it's usually smaller, and in an alloy it also counts how the atoms share the space.", "Our own script averages the atoms' charges, and gives any maximum of the density on a bond between two like atoms of a non-metal or metalloid to those atoms.", "Electrons between the atoms, as in an electride, count as an atom's unless the density has a maximum there."], "values": {"mean_charges_e": {"Nb": 1.43, "Si": -0.93, "C": -1.85, "As": -1.11}, "charges_of_unlike_sites_e": {"Nb1": 1.49, "Nb2": 1.38}, "mean_basin_volumes_Å3": {"Nb": 12.7, "Si": 18.9, "C": 11.8, "As": 20.0}}, "structure": {"cell": {"a": 3.298, "c": 12.025}, "sites": [["Nb", "2g", 0, 0, 0.3453], ["Nb", "2h", "1/3", "2/3", 0.1533], ["Si", "1a", 0, 0, 0], ["C", "2i", "2/3", "1/3", 0.2496], ["As", "1d", "1/3", "2/3", 0.5]], "relaxed_in": "r²SCAN", "starting_structure": "a calculated one from the Open Quantum Materials Database"}, "ground_state": {"method": "r²SCAN", "program": "our DFT code", "energy_above_hull_meV_per_atom": 40, "magnetic_order": "none"}, "run_times": {"this_property": ["Our DFT code, r²SCAN single point with Bader charges (8 atoms, 900 k-points): 22 s on 4 vCPUs (AMD EPYC)."]}}